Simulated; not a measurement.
{"formula": "Ca7In2Ga", "space_group": "C2/c", "property": "magnetic ground state among collinear orders", "method": {"name": "r²SCAN", "program": "dft", "known_error": "On metals with no moment on V to Ni or in an f shell in our tests, it told rightly whether a magnet has a net moment or is an antiferromagnet in 4 of 7, gave moments to 7 of 18 that have no magnetic order, and made weak magnets' moments several times too large. Its competing phases and elements may have used any of our builds. Put on one zero, their energies agreed within 0.13 meV per atom in nine of ten, but about one magnetic run in fifty ended in another state."}, "notes": ["The moments are spins alone, and a site's is that within a sphere whose radius is about 0.4 of its atom's shortest bond.", "A label such as Ca4 counts that element's sites, in the structure's order."], "caution": "Some of these results are doubtful; see the notes after them.", "structure": {"cell": {"a": 17.333, "b": 8.342, "c": 10.685, "beta": 120.76}, "sites": [["Ca", "4e", 0, 0.1082, 0.25], ["Ca", "8f", 0.0944, 0.3241, 0.5954], ["Ca", "8f", 0.1391, 0.2348, 0.9969], ["Ca", "8f", 0.1978, 0.3881, 0.3615], ["In", "8f", 0.1935, -0.0007, 0.7973], ["Ga", "4e", 0, 0.4944, 0.25]], "relaxed_in": "r²SCAN", "starting_structure": "a calculated one from the Alexandria database"}, "values": {"magnetic_order": "ferromagnetic", "kind_of_order_is_decided_in_this_method": true, "net_moment_μB_per_formula_unit": 0.91, "magnetisation_T": 0.032, "site_moments_μB": {"Ca4": 0.04, "In": 0.18, "Ga": 0.16}, "spin_polarisation_at_fermi_level_percent": -63, "list_of_orders": [{"order": "parallel spins", "energy_meV_per_magnetic_atom": 0}, {"order": "no moments", "energy_meV_per_magnetic_atom": 9.0}]}, "ground_state": {"method": "r²SCAN", "program": "dft", "energy_above_hull_meV_per_atom": 68}, "notes_on_the_results": {"notes": ["By their coarse meshes of k-points, the list's energies can be several meV off.", "The polarisation is averaged over about 0.1 eV, and is negative since it favours the minority spin.", "DFT often gives a metal weak moments that the real one lacks, so this one's may not be real.", "This is the lowest state found from 12 collinear starts. The list's distances and energies, per In or Ga atom, are from rougher runs with fewer k-points, on the structure relaxed from parallel spins. With the full k-points, and relaxed only where that promised a gain, the best other state lies 10.0 meV per In or Ga atom higher.", "The majority spin has a gap of 0.23 eV, with the Fermi level within 0.05 eV of its lower edge."]}}